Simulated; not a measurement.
{"formula": "LaZrFe10", "space_group": "Pmmm", "property": "magnetic ground state among collinear orders", "method": {"name": "r²SCAN", "program": "dft", "known_error": "On metals of V to Ni other than oxides and halides in our tests, it told rightly whether a magnet has a net moment or is an antiferromagnet in 82 of 96, made strong magnets' net moments 14% too large on average, and gave moments to 13 of 22 that have no magnetic order. Its competing phases and elements may have used any of our builds. Put on one zero, their energies agreed within 0.13 meV per atom in nine of ten, but about one magnetic run in fifty ended in another state."}, "notes": ["The moments are spins alone, and a site's is that within a sphere whose radius is about 0.4 of its atom's shortest bond.", "A label such as Fe1 counts that element's sites, in the structure's order.", "Moments that are too large can reverse the polarisation's sign, as they do in iron.", "r²SCAN puts the magnetic metals Cr, Fe and Co too low in energy beside many of their compounds, so one that has been made can seem unstable, most of all where that element is among its competing phases.", "In our tests r²SCAN made most magnetic metals' net moments too large, a few by over half. A weak moment can be several times too large, and even a large one may not be real."], "caution": "Some of these results are doubtful; see the notes after them.", "values": {"magnetic_order": "ferrimagnetic", "kind_of_order_is_decided_in_this_method": true, "net_moment_μB_per_formula_unit": 23.63, "magnetisation_T": 1.55, "site_moments_μB": {"La": -0.31, "Zr": -0.66, "Fe1": 2.62, "Fe2": 2.79, "Fe3": 2.66, "Fe4": 2.67, "Fe5": 2.71}, "spin_polarisation_at_fermi_level_percent": -55, "list_of_orders": [{"order": "parallel spins on Fe1, Fe2, Fe3, Fe4 and Fe5 with Zr opposed", "energy_meV_per_magnetic_atom": 0}, {"order": "spins opposed in none of the Fe1–Fe3 pairs at 2.45 Å, none of the Fe1–Fe5 pairs at 2.46 Å and half of the Fe2–Fe4 pairs at 2.54 Å", "energy_meV_per_magnetic_atom": 38}, {"order": "spins opposed in none of the Fe1–Fe3 pairs at 2.45 Å, none of the Fe1–Fe5 pairs at 2.46 Å and all of the Fe2–Fe4 pairs at 2.54 Å", "energy_meV_per_magnetic_atom": 84}, {"order": "spins opposed in all of the Fe1–Fe3 pairs at 2.45 Å, all of the Fe1–Fe5 pairs at 2.46 Å and none of the Fe2–Fe4 pairs at 2.54 Å", "energy_meV_per_magnetic_atom": 119}]}, "structure": {"cell": {"a": 4.003, "b": 5.013, "c": 8.838}, "sites": [["La", "1a", 0, 0, 0], ["Zr", "1g", 0, 0.5, 0.5], ["Fe", "1d", 0.5, 0, 0.5], ["Fe", "1f", 0.5, 0.5, 0], ["Fe", "2q", 0, 0, 0.3408], ["Fe", "2r", 0, 0.5, 0.1764], ["Fe", "4v", 0.5, 0.2553, 0.2628]], "relaxed_in": "r²SCAN", "starting_structure": "a guess, made by putting other elements into a known structure and scaling its cell"}, "ground_state": {"method": "r²SCAN", "program": "dft", "energy_above_hull_meV_per_atom": 121}, "notes_on_the_results": {"notes": ["By their coarse meshes of k-points, the list's energies can be several meV off.", "The polarisation is averaged over about 0.1 eV, and is negative since it favours the minority spin.", "This is the lowest state found from 37 collinear starts. The list's distances and energies, per Fe, are from rougher runs with fewer k-points, on the structure relaxed from parallel spins. With the two compared states relaxed and with the full k-points, the best other state of short period whose large spins aren't parallel (spins opposed in none of the Fe1–Fe3 pairs at 2.45 Å, none of Fe1–Fe5 at 2.46 Å and all of Fe2–Fe4 at 2.54 Å) lies 81 meV per Fe higher. An order that turns over less often, as with two layers up and two down, or unevenly, as with one spin in four, lies closer to parallel spins, at +31 meV per Fe with the full k-points, but isn't counted as the best other state. The list leaves out further states, from +107 up."]}}